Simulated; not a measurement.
{"formula": "Ba3SrRu2O9", "space_group": "P-3m1", "property": "Mössbauer parameters", "of": {"nucleus": "99Ru"}, "method": {"name": "r²SCAN", "program": "dft", "known_error": "In our tests its isomer shifts missed 11 measured ones by 0.06 mm/s on average, of a range of 1.9."}, "notes": ["The parameters are for atoms at rest. Velocities are for the γ ray of 89.4 keV. The coupling is eQVzz, for the excited level's tabulated quadrupole moment Q of +231 mb (Stone, IAEA, INDC(NDS)-0833, 2021).", "The hyperfine field rests on the calculated magnetic order, leaves out its orbital and dipolar parts, which can be as large, and isn't given as a value. In our tests on two oxides, with parallel spins, it was 0.9 and 2.9 times the measured one.", "The isomer shift is against Ru metal, from the density at the nucleus by a straight line that is fitted to the measured shifts of 11 sites. Four of those are complex ions, which we calculated in salts of our own choice. We haven't compared this nucleus's calculated couplings with measured ones.", "The gradients are those of the magnetic state, whose order, uneven filling of the orbitals or slight distortion can give a site a gradient or an asymmetry that the structure's symmetry forbids.", "The gradient at Ru depends on how its open d shell is filled, which spin–orbit coupling, left out here, can change. In our tests on four salts of Fe with nearly degenerate d orbitals, the splittings were mostly 1.6 to 3 times too large.", "The remaining notes are on the crystal's structure and ground state.", "r²SCAN can choose the wrong magnetic order, or give one to a crystal that really has none."], "caution": "The crystal's structure or ground state is in some doubt; see the notes after the results.", "structure": {"cell": {"a": 5.868, "c": 7.411}, "sites": [["Ba", "1a", 0, 0, 0], ["Ba", "2d", "1/3", "2/3", 0.3112], ["Sr", "1b", 0, 0, 0.5], ["Ru", "2d", "1/3", "2/3", 0.8428], ["O", "3e", 0.5, 0, 0], ["O", "6i", 0.1813, 0.8187, 0.6985]], "relaxed_in": "r²SCAN", "starting_structure": "a calculated one from the Alexandria database"}, "values": {"sites": {"Ru": {"isomer_shift_mm_per_s": 0.06, "quadrupole_coupling_mm_per_s": -0.07, "Vzz_1e21_V_per_m2": -0.92, "asymmetry": 0, "Vzz_axis": "along c", "contact_hyperfine_field_T": null}}}, "ground_state": {"method": "r²SCAN", "program": "dft", "energy_above_hull_meV_per_atom": 0, "magnetic_order": "antiferromagnetic"}, "notes_on_the_results": {"notes": ["At Ru the calculation gives a contact hyperfine field of size 45.7 T.", "By Löwdin's projections, Ru's d orbitals hold 5.99 electrons, and dxy + dx²−y² − (dxz + dyz)/2 − dz² is −0.01, with z along the axis of Vzz. These counts move charge from anions to cations, so they compare only between sites with like neighbours, and to about 0.03 electron. A positive imbalance makes Vzz more positive, but uneven p orbitals, which aren't counted, often outweigh it.", "The remaining notes are on the crystal's structure and ground state.", "Without a U, the gap in r²SCAN of a compound with moments on an open d shell can be several times too narrow.", "The ground state leaves out spin–orbit coupling, which is strong on Ru, and can change or remove the moments, and with them the order and any gap."]}, "run_times": {"this_property": ["r²SCAN single point with electric field gradients (15 atoms, 240 k-points, spin-polarised): 19 s on 16 vCPUs (AMD EPYC).", "r²SCAN single point (15 atoms, 240 k-points, spin-polarised): 23 s on 16 vCPUs (AMD EPYC).", "Together these used 11 vCPU-minutes."]}}